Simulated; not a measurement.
{"formula": "CsLiTiS3", "space_group": "Cmcm", "property": "effective masses", "method": {"name": "r²SCAN without spin–orbit coupling or phonons, as the bare bands' conductivity masses, averaged over each edge's carriers at 300 K", "program": "The DFT code and BoltzTraP2 26.3.1", "known_error": "In our tests against HSE06 with spin–orbit coupling, r²SCAN's mean masses were 8% off for the electrons of 12 semiconductors and 13% off for the holes of nine, which were mostly too light."}, "notes": ["A carrier's mass is the harmonic mean over directions.", "The distance to the next band is the least at one k-point, among the states within 0.1 eV of the edge.", "Coordinates of k are in the reciprocal axes of the conventional cell.", "The remaining notes are on the crystal's structure and ground state.", "The gap in r²SCAN is typically 20 to 30% too narrow, by our tests."], "values": {"electron_mass_mₑ": 0.84, "electron_masses_by_direction_mₑ": {"along c": 0.43, "along a": 0.85, "along b": 12}, "electron_density_of_states_mass_mₑ": 1.4, "effective_density_of_conduction_states_at_300_K_per_cm3": 4.1e+19, "conduction_bottom_at": "Γ", "distance_to_the_next_conduction_band_eV": 0.77, "hole_mass_mₑ": 1.0, "hole_masses_by_direction_mₑ": {"along c": 0.5, "along b": 1.2, "along a": 14}, "hole_density_of_states_mass_mₑ": 2.7, "effective_density_of_valence_states_at_300_K_per_cm3": 1.1e+20, "valence_top_at": "zone-boundary point k = (0, 1, 0)", "distance_to_the_next_valence_band_eV": 0.04}, "structure": {"cell": {"a": 6.943, "b": 12.391, "c": 6.725}, "sites": [["Cs", "4c", 0, 0.2374, 0.25], ["Li", "4c", 0, 0.9315, 0.25], ["Ti", "4c", 0, 0.5537, 0.25], ["S", "4c", 0, 0.73, 0.25], ["S", "8e", 0.2666, 0, 0]], "relaxed_in": "r²SCAN", "starting_structure": "a calculated one, made by putting other elements into a structure from the Materials Project or the Crystallography Open Database and relaxing it with the learned potential PET-OMat"}, "ground_state": {"method": "r²SCAN", "program": "dft", "energy_above_hull_meV_per_atom": 17, "magnetic_order": "none"}, "run_times": {"this_property": ["r²SCAN single point with band energies, 2 runs (12 atoms, 36 k-points): 9 s (bands at 1 k-point) and 10 s (bands at 40 k-points) on 4 vCPUs (Intel Xeon).", "r²SCAN single point with band energies, 4 runs (12 atoms, 36 k-points): from 10 s (bands at 193 k-points) to 25 s (bands at 320 k-points) on 16 vCPUs, summing to 63 s.", "BoltzTraP2, band interpolation and Boltzmann transport (12 atoms, 5 bands, 448 irreducible k-points): 3 s on 4 vCPUs (AMD EPYC).", "Together these used 18 vCPU-minutes."]}}